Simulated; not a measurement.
{"material": "monolayer SnO on TaS₂", "family": "contacts to monolayer semiconductors", "design": {"channel": "SnO", "contact": "TaS2", "face": null}, "system": "monolayer SnO on TaS₂", "channel": "SnO", "contact": "TaS₂", "contact_structure": "2H", "contact_face": "(0001)", "method": "One unstrained sheet on a slab of the contact, relaxed in r²SCAN+rVV10 by our DFT code, with 0.1 eV of Gaussian smearing, from a structure that the learned potential PET-MAD had chosen and relaxed. The free sheet's HSE06 band edges, with spin–orbit shifts from r²SCAN in VASP, are placed by the electrostatic potential at the sheet's innermost atoms. The values are the cells' weighted mean.", "check_against_measurements": {"summary": "Against published spectra of 18 monolayers on clean conductors (such as those of Bruix et al.), hole barriers were 0.20 eV off (root mean square, and 0.64 at worst), and the change from one channel to another 0.13 eV off, while three monolayer transistors' electron barriers (Xing et al. and Liu et al.) were 0.16 to 0.63 eV under the calculated ones. The change from one contact to another is much less sure: in those spectra it was 0.23 eV off, no better than predicting no change (0.20), and in devices, mostly of thicker flakes that were calculated as one sheet, it was 0.34 eV off against 0.42, a gain that rests on one laboratory's series, with only 5 of 14 large calculated changes measured at half their size or more. One more measured contact gave no result, as its relaxation didn't settle. A later comparison, with one spectrum each of MoSSe, WSSe, PtTe₂, phosphorene, arsenene and PbI₂ (such as that of Sakano et al.), was worse: their hole barriers were 0.38 eV off (0.73 for phosphorene), and a change of channel 0.41 eV, against 0.73 for predicting none. Beyond those, only the dichalcogenides of Mo and W, PtSe₂, InSe and GaSe were compared. The other properties, the metallic compounds and most of the other contacts weren't.", "properties": {"electron barrier": {"bar": "missed, with an error of 0.23 eV in a change of contact in spectra, against 0.20 for predicting no change, though it met the bar in devices and, over all the spectra, for a change of channel", "least_change_taken_as_resolved": "0.45 eV"}, "hole barrier": {"bar": "missed, with an error of 0.23 eV in a change of contact in spectra, against 0.20 for predicting no change, though it met the bar in devices and, over all the spectra, for a change of channel", "least_change_taken_as_resolved": "0.45 eV"}}, "failed": {"a barrier's change between two contacts, against spectra": "an error in a change of 0.23 eV, against a bar of 0.40 and 0.20 for predicting no change, though it beat that against devices"}}, "limits": "This is an ideal, clean and static contact to an undoped sheet, unlike a metal that is evaporated straight onto one. The free sheet's edges are moved rigidly, which leaves out the contact's screening of the gap and the mixing of their states. Barriers read from transistors can be far lower. Only pure Fe, Co and Ni have spin, and no charge density wave is looked for, though a contact's free top layer can relax into one. The sheet can shift one thin slab's work function by up to about 0.3 eV.", "definitions": "The electron barrier is the sheet's conduction edge less the Fermi level, and the hole barrier the Fermi level less its valence edge. The spacing is between the two facing planes of atoms. The work of separation parts the two without letting either relax.", "free_sheet": {"structure": "litharge type", "lattice_A": [3.755, 3.755], "ionisation_energy_eV": 6.131, "electron_affinity_eV": 2.143}, "values": {"electron_barrier_eV": 3.27, "hole_barrier_eV": 0.719, "work_function_of_slab_underside_eV": 6.127, "vacuum_level_change_on_adding_sheet_eV": -0.686, "rigid_work_of_separation_J_per_m2": 0.259, "spacing_between_outer_planes_A": 3.436}, "cells": [{"contact_thickness": "2 layers", "contact_strains": [0.0106, -0.0275], "area_A2": 140.99, "weight": 0.448, "values": {"electron_barrier_eV": 3.248, "hole_barrier_eV": 0.74, "work_function_of_slab_underside_eV": 6.106, "vacuum_level_change_on_adding_sheet_eV": -0.686, "rigid_work_of_separation_J_per_m2": 0.263, "spacing_between_outer_planes_A": 3.437}, "largest_force_eV_per_A": 0.028, "structure_from_learned_potential": {"cell_A": [[3.755, 11.265, 0.0], [-11.265, 3.755, 0.0], [0.0, 0.0, 29.149]], "symbols": ["Sn", "Sn", "O", "O", "Sn", "Sn", "O", "O", "Sn", "Sn", "O", "O", "Sn", "Sn", "O", "O", "Sn", "Sn", "O", "O", "Sn", "Sn", "O", "O", "Sn", "Sn", "O", "O", "Sn", "Sn", "O", "O", "Sn", "Sn", "O", "O", "Sn", "Sn", "O", "O", "S", "S", "S", "S", "S", "S", "S", "S", "S", "S", "S", "S", "S", "S", "S", "Ta", "Ta", "Ta", "Ta", "Ta", "Ta", "Ta", "Ta", "Ta", "Ta", "Ta", "Ta", "Ta", "Ta", "Ta", "S", "S", "S", "S", "S", "S", "S", "S", "S", "S", "S", "S", "S", "S", "S", "S", "S", "S", "S", "S", "S", "S", "S", "S", "S", "S", "S", "S", "S", "S", "Ta", "Ta", "Ta", "Ta", "Ta", "Ta", "Ta", "Ta", "Ta", "Ta", "Ta", "Ta", "Ta", "Ta", "Ta", "S", "S", "S", "S", "S", "S", "S", "S", "S", "S", "S", "S", "S", "S", "S"], "positions_A": [[-11.327, 8.634, 22.066], [-9.408, 10.499, 19.723], [-11.32, 10.498, 20.869], [-9.437, 8.627, 20.928], [-11.314, 12.36, 22.072], [-9.443, 14.273, 19.72], [-11.328, 14.249, 20.925], [-9.444, 12.389, 20.898], [-11.322, 16.121, 22.105], [-9.469, 18.022, 19.72], [-11.348, 18.003, 20.937], [-9.46, 16.153, 20.923], [-7.595, 8.628, 22.148], [-5.73, 10.512, 19.787], [-7.588, 10.514, 21.006], [-5.724, 8.63, 20.978], [-7.601, 12.409, 22.123], [-5.698, 14.259, 19.759], [-7.584, 14.281, 20.939], [-5.719, 12.393, 20.979], [-7.583, 16.16, 22.09], [-5.666, 18.011, 19.741], [-7.573, 18.027, 20.894], [-5.696, 16.141, 20.95], [-3.828, 4.857, 22.109], [-1.972, 6.744, 19.727], [-3.851, 6.744, 20.953], [-1.961, 4.877, 20.93], [-3.835, 8.612, 22.127], [-1.966, 10.484, 19.767], [-3.848, 10.495, 20.967], [-1.957, 8.61, 20.955], [-3.839, 12.364, 22.145], [-1.974, 14.23, 19.783], [-3.839, 14.241, 20.988], [-1.957, 12.355, 20.981], [-3.836, 16.124, 22.144], [-1.98, 18.011, 19.787], [-3.831, 18.007, 20.999], [-1.965, 16.118, 20.964], [0.769, 9.673, 16.414], [0.514, 6.424, 16.431], [0.272, 3.169, 16.448], [0.036, -0.087, 16.458], [-1.944, 11.449, 16.364], [-2.205, 8.193, 16.378], [-2.463, 4.927, 16.396], [-2.726, 1.663, 16.412], [-4.682, 13.166, 16.428], [-4.925, 9.914, 16.396], [-5.173, 6.677, 16.366], [-5.432, 3.439, 16.367], [-7.712, 11.682, 16.472], [-7.953, 8.422, 16.476], [-8.193, 5.161, 16.464], [-1.114, 9.753, 14.822], [-1.367, 6.495, 14.839], [-1.617, 3.236, 14.859], [1.891, 11.246, 14.875], [-3.868, 11.503, 14.836], [-4.109, 8.251, 14.813], [-4.356, 4.998, 14.808], [-4.611, 1.745, 14.818], [-6.621, 13.252, 14.903], [-6.877, 10.0, 14.901], [-7.13, 6.747, 14.888], [-7.377, 3.494, 14.868], [1.644, 7.99, 14.89], [1.394, 4.738, 14.906], [-10.122, 5.241, 14.91], [0.823, 9.668, 13.301], [0.571, 6.414, 13.318], [0.318, 3.164, 13.332], [0.062, -0.086, 13.336], [-1.959, 11.434, 13.258], [-2.196, 8.172, 13.258], [-2.436, 4.913, 13.271], [-2.685, 1.658, 13.288], [-4.725, 13.195, 13.306], [-4.985, 9.939, 13.285], [-5.234, 6.68, 13.268], [-5.476, 3.424, 13.265], [-7.707, 11.681, 13.338], [-7.966, 8.43, 13.339], [-8.223, 5.18, 13.328], [-0.334, 8.177, 10.13], [-0.584, 4.923, 10.13], [-0.834, 1.669, 10.13], [2.67, 9.679, 10.13], [-3.087, 9.93, 10.13], [-3.338, 6.675, 10.13], [-3.588, 3.421, 10.13], [-0.083, 11.432, 10.13], [-5.841, 11.682, 10.13], [-6.091, 8.428, 10.13], [-6.342, 5.173, 10.13], [-2.837, 13.184, 10.13], [-8.845, 10.18, 10.13], [-9.095, 6.926, 10.13], [-9.346, 3.671, 10.13], [-1.168, 9.846, 8.571], [-1.418, 6.592, 8.571], [-1.669, 3.338, 8.571], [1.836, 11.348, 8.571], [-3.922, 11.598, 8.571], [-4.172, 8.344, 8.571], [-4.422, 5.09, 8.571], [-4.673, 1.836, 8.571], [-6.675, 13.351, 8.571], [-6.926, 10.096, 8.571], [-7.176, 6.842, 8.571], [-7.426, 3.588, 8.571], [1.585, 8.094, 8.571], [1.335, 4.84, 8.571], [-10.18, 5.34, 8.571], [-0.334, 8.177, 7.0], [-0.584, 4.923, 7.0], [-0.834, 1.669, 7.0], [2.67, 9.679, 7.0], [-3.087, 9.93, 7.0], [-3.338, 6.675, 7.0], [-3.588, 3.421, 7.0], [-0.083, 11.432, 7.0], [-5.841, 11.682, 7.0], [-6.091, 8.428, 7.0], [-6.342, 5.173, 7.0], [-2.837, 13.184, 7.0], [-8.845, 10.18, 7.0], [-9.095, 6.926, 7.0], [-9.346, 3.671, 7.0]]}, "structure_after_dft": {"cell_A": [[3.755, 11.265, 0.0], [-11.265, 3.755, 0.0], [0.0, 0.0, 29.149]], "symbols": ["Sn", "Sn", "O", "O", "Sn", "Sn", "O", "O", "Sn", "Sn", "O", "O", "Sn", "Sn", "O", "O", "Sn", "Sn", "O", "O", "Sn", "Sn", "O", "O", "Sn", "Sn", "O", "O", "Sn", "Sn", "O", "O", "Sn", "Sn", "O", "O", "Sn", "Sn", "O", "O", "S", "S", "S", "S", "S", "S", "S", "S", "S", "S", "S", "S", "S", "S", "S", "Ta", "Ta", "Ta", "Ta", "Ta", "Ta", "Ta", "Ta", "Ta", "Ta", "Ta", "Ta", "Ta", "Ta", "Ta", "S", "S", "S", "S", "S", "S", "S", "S", "S", "S", "S", "S", "S", "S", "S", "S", "S", "S", "S", "S", "S", "S", "S", "S", "S", "S", "S", "S", "S", "S", "Ta", "Ta", "Ta", "Ta", "Ta", "Ta", "Ta", "Ta", "Ta", "Ta", "Ta", "Ta", "Ta", "Ta", "Ta", "S", "S", "S", "S", "S", "S", "S", "S", "S", "S", "S", "S", "S", "S", "S"], "positions_A": [[-11.364, 8.613, 22.084], [-9.456, 10.485, 19.755], [-11.355, 10.482, 20.898], [-9.476, 8.606, 20.932], [-11.357, 12.354, 22.084], [-9.473, 14.252, 19.739], [-11.364, 14.234, 20.912], [-9.481, 12.371, 20.917], [-11.361, 16.106, 22.094], [-9.492, 18.005, 19.736], [-11.382, 17.988, 20.922], [-9.491, 16.133, 20.92], [-7.633, 8.607, 22.152], [-5.773, 10.486, 19.799], [-7.624, 10.49, 21.002], [-5.762, 8.604, 20.972], [-7.634, 12.386, 22.134], [-5.742, 14.237, 19.777], [-7.617, 14.255, 20.952], [-5.753, 12.362, 20.972], [-7.62, 16.14, 22.102], [-5.708, 17.99, 19.763], [-7.605, 18.004, 20.906], [-5.732, 16.115, 20.95], [-3.866, 4.843, 22.099], [-1.99, 6.723, 19.738], [-3.881, 6.722, 20.924], [-1.988, 4.855, 20.931], [-3.868, 8.586, 22.114], [-1.999, 10.462, 19.766], [-3.878, 10.468, 20.948], [-1.987, 8.59, 20.942], [-3.871, 12.338, 22.134], [-2.013, 14.214, 19.786], [-3.872, 14.217, 20.976], [-1.993, 12.335, 20.956], [-3.871, 16.098, 22.144], [-2.025, 17.99, 19.792], [-3.868, 17.985, 21.004], [-2.004, 16.099, 20.951], [0.761, 9.689, 16.301], [0.506, 6.45, 16.347], [0.249, 3.213, 16.384], [0.03, -0.071, 16.334], [-1.97, 11.487, 16.311], [-2.214, 8.202, 16.27], [-2.481, 4.949, 16.318], [-2.746, 1.704, 16.348], [-4.697, 13.202, 16.338], [-4.948, 9.962, 16.333], [-5.186, 6.687, 16.253], [-5.455, 3.458, 16.285], [-7.725, 11.705, 16.376], [-7.97, 8.466, 16.394], [-8.202, 5.18, 16.326], [-1.163, 9.837, 14.736], [-1.367, 6.48, 14.751], [-1.63, 3.24, 14.767], [1.846, 11.334, 14.779], [-3.871, 11.509, 14.741], [-4.161, 8.333, 14.724], [-4.359, 4.979, 14.71], [-4.623, 1.752, 14.726], [-6.611, 13.242, 14.799], [-6.862, 10.011, 14.794], [-7.165, 6.834, 14.778], [-7.361, 3.48, 14.757], [1.646, 7.983, 14.795], [1.39, 4.739, 14.811], [-10.164, 5.336, 14.809], [0.804, 9.683, 13.238], [0.55, 6.443, 13.223], [0.285, 3.211, 13.213], [0.05, -0.067, 13.268], [-1.978, 11.473, 13.146], [-2.207, 8.185, 13.2], [-2.452, 4.941, 13.172], [-2.71, 1.699, 13.171], [-4.737, 13.22, 13.2], [-4.999, 9.98, 13.165], [-5.234, 6.693, 13.197], [-5.487, 3.446, 13.155], [-7.726, 11.711, 13.233], [-7.991, 8.481, 13.215], [-8.232, 5.199, 13.253], [-0.334, 8.177, 10.22], [-0.584, 4.923, 10.22], [-0.834, 1.669, 10.22], [2.67, 9.679, 10.22], [-3.087, 9.93, 10.22], [-3.338, 6.675, 10.22], [-3.588, 3.421, 10.22], [-0.083, 11.432, 10.22], [-5.841, 11.682, 10.22], [-6.091, 8.428, 10.22], [-6.342, 5.173, 10.22], [-2.837, 13.184, 10.22], [-8.845, 10.18, 10.22], [-9.095, 6.926, 10.22], [-9.346, 3.671, 10.22], [-1.168, 9.846, 8.663], [-1.418, 6.592, 8.663], [-1.669, 3.338, 8.663], [1.836, 11.348, 8.663], [-3.922, 11.598, 8.663], [-4.172, 8.344, 8.663], [-4.422, 5.09, 8.663], [-4.673, 1.836, 8.663], [-6.675, 13.351, 8.663], [-6.926, 10.096, 8.663], [-7.176, 6.842, 8.663], [-7.426, 3.588, 8.663], [1.585, 8.094, 8.663], [1.335, 4.84, 8.663], [-10.18, 5.34, 8.663], [-0.334, 8.177, 7.096], [-0.584, 4.923, 7.096], [-0.834, 1.669, 7.096], [2.67, 9.679, 7.096], [-3.087, 9.93, 7.096], [-3.338, 6.675, 7.096], [-3.588, 3.421, 7.096], [-0.083, 11.432, 7.096], [-5.841, 11.682, 7.096], [-6.091, 8.428, 7.096], [-6.342, 5.173, 7.096], [-2.837, 13.184, 7.096], [-8.845, 10.18, 7.096], [-9.095, 6.926, 7.096], [-9.346, 3.671, 7.096]]}}, {"contact_thickness": "2 layers", "contact_strains": [0.0231, -0.0094], "area_A2": 155.09, "weight": 0.552, "values": {"electron_barrier_eV": 3.287, "hole_barrier_eV": 0.701, "work_function_of_slab_underside_eV": 6.145, "vacuum_level_change_on_adding_sheet_eV": -0.687, "rigid_work_of_separation_J_per_m2": 0.255, "spacing_between_outer_planes_A": 3.435}, "largest_force_eV_per_A": 0.038, "structure_from_learned_potential": {"cell_A": [[3.755, 11.265, 0.0], [-11.265, 7.51, 0.0], [0.0, 0.0, 29.033]], "symbols": ["Sn", "Sn", "O", "O", "Sn", "Sn", "O", "O", "Sn", "Sn", "O", "O", "Sn", "Sn", "O", "O", "Sn", "Sn", "O", "O", "Sn", "Sn", "O", "O", "Sn", "Sn", "O", "O", "Sn", "Sn", "O", "O", "Sn", "Sn", "O", "O", "Sn", "Sn", "O", "O", "Sn", "Sn", "O", "O", "S", "S", "S", "S", "S", "S", "S", "S", "S", "S", "S", "S", "S", "S", "S", "S", "Ta", "Ta", "Ta", "Ta", "Ta", "Ta", "Ta", "Ta", "Ta", "Ta", "Ta", "Ta", "Ta", "Ta", "Ta", "Ta", "S", "S", "S", "S", "S", "S", "S", "S", "S", "S", "S", "S", "S", "S", "S", "S", "S", "S", "S", "S", "S", "S", "S", "S", "S", "S", "S", "S", "S", "S", "S", "S", "Ta", "Ta", "Ta", "Ta", "Ta", "Ta", "Ta", "Ta", "Ta", "Ta", "Ta", "Ta", "Ta", "Ta", "Ta", "Ta", "S", "S", "S", "S", "S", "S", "S", "S", "S", "S", "S", "S", "S", "S", "S", "S"], "positions_A": [[-8.21, 16.738, 21.961], [-6.287, 18.573, 19.606], [-8.194, 18.596, 20.754], [-6.321, 16.711, 20.824], [-8.196, 20.472, 21.927], [-6.279, 22.363, 19.617], [-8.199, 22.351, 20.75], [-6.314, 20.473, 20.773], [-8.218, 24.215, 21.944], [-6.301, 26.101, 19.608], [-8.221, 26.086, 20.759], [-6.319, 24.241, 20.825], [-4.476, 12.922, 22.033], [-2.644, 14.792, 19.642], [-4.476, 14.809, 20.896], [-2.616, 12.916, 20.847], [-4.463, 16.702, 22.02], [-2.63, 18.585, 19.629], [-4.467, 18.582, 20.873], [-2.615, 16.689, 20.802], [-4.474, 20.464, 22.014], [-2.604, 22.344, 19.654], [-4.457, 22.357, 20.884], [-2.61, 20.458, 20.839], [-4.458, 24.244, 22.017], [-2.558, 26.086, 19.645], [-4.442, 26.113, 20.827], [-2.587, 24.218, 20.852], [-0.707, 9.186, 21.939], [1.172, 11.089, 19.58], [-0.721, 11.066, 20.768], [1.177, 9.214, 20.783], [-0.709, 12.929, 21.96], [1.154, 14.825, 19.586], [-0.739, 14.804, 20.786], [1.173, 12.958, 20.792], [-0.732, 16.68, 21.959], [1.142, 18.56, 19.598], [-0.741, 18.565, 20.8], [1.15, 16.69, 20.802], [-0.725, 20.425, 21.991], [1.117, 22.316, 19.628], [-0.738, 22.315, 20.856], [1.148, 20.435, 20.809], [0.772, 9.901, 16.282], [0.519, 6.619, 16.285], [0.274, 3.341, 16.303], [0.037, 0.063, 16.329], [-1.991, 11.807, 16.282], [-2.24, 8.523, 16.28], [-2.489, 5.23, 16.28], [-2.735, 1.931, 16.282], [-4.828, 13.654, 16.382], [-5.053, 10.367, 16.352], [-5.274, 7.09, 16.315], [-5.506, 3.82, 16.294], [-7.696, 15.554, 16.361], [-7.922, 12.266, 16.383], [-8.144, 8.972, 16.403], [-8.361, 5.682, 16.402], [-1.156, 10.08, 14.732], [-1.399, 6.791, 14.732], [-1.636, 3.5, 14.739], [1.885, 11.473, 14.75], [-3.977, 11.954, 14.805], [-4.206, 8.672, 14.773], [-4.437, 5.388, 14.746], [-0.917, 13.368, 14.736], [-6.791, 13.825, 14.846], [-7.032, 10.54, 14.85], [-7.267, 7.258, 14.844], [-3.745, 15.238, 14.83], [1.657, 8.185, 14.768], [1.425, 4.898, 14.788], [-10.073, 9.126, 14.814], [-6.553, 17.108, 14.834], [0.797, 9.9, 13.199], [0.568, 6.612, 13.212], [0.339, 3.326, 13.231], [0.108, 0.044, 13.252], [-2.055, 11.802, 13.207], [-2.28, 8.512, 13.196], [-2.503, 5.22, 13.19], [-2.73, 1.927, 13.192], [-4.857, 13.679, 13.283], [-5.104, 10.4, 13.263], [-5.346, 7.115, 13.237], [-5.582, 3.826, 13.22], [-7.635, 15.537, 13.272], [-7.876, 12.255, 13.285], [-8.121, 8.974, 13.294], [-8.366, 5.695, 13.294], [-0.391, 8.292, 10.098], [-0.626, 5.006, 10.098], [-0.86, 1.721, 10.098], [2.66, 9.7, 10.098], [-3.207, 10.169, 10.098], [-3.442, 6.884, 10.098], [-3.677, 3.598, 10.098], [-0.156, 11.578, 10.098], [-6.023, 12.047, 10.098], [-6.258, 8.761, 10.098], [-6.493, 5.476, 10.098], [-2.973, 13.455, 10.098], [-8.84, 13.924, 10.098], [-9.074, 10.639, 10.098], [-9.309, 7.353, 10.098], [-5.789, 15.332, 10.098], [-1.252, 10.013, 8.556], [-1.486, 6.728, 8.556], [-1.721, 3.442, 8.556], [1.799, 11.421, 8.556], [-4.068, 11.89, 8.556], [-4.302, 8.605, 8.556], [-4.537, 5.319, 8.556], [-1.017, 13.298, 8.556], [-6.884, 13.768, 8.556], [-7.119, 10.482, 8.556], [-7.353, 7.197, 8.556], [-3.833, 15.176, 8.556], [1.564, 8.136, 8.556], [1.33, 4.85, 8.556], [-10.169, 9.074, 8.556], [-6.649, 17.053, 8.556], [-0.391, 8.292, 7.0], [-0.626, 5.006, 7.0], [-0.86, 1.721, 7.0], [2.66, 9.7, 7.0], [-3.207, 10.169, 7.0], [-3.442, 6.884, 7.0], [-3.677, 3.598, 7.0], [-0.156, 11.578, 7.0], [-6.023, 12.047, 7.0], [-6.258, 8.761, 7.0], [-6.493, 5.476, 7.0], [-2.973, 13.455, 7.0], [-8.84, 13.924, 7.0], [-9.074, 10.639, 7.0], [-9.309, 7.353, 7.0], [-5.789, 15.332, 7.0]]}, "structure_after_dft": {"cell_A": [[3.755, 11.265, 0.0], [-11.265, 7.51, 0.0], [0.0, 0.0, 29.033]], "symbols": ["Sn", "Sn", "O", "O", "Sn", "Sn", "O", "O", "Sn", "Sn", "O", "O", "Sn", "Sn", "O", "O", "Sn", "Sn", "O", "O", "Sn", "Sn", "O", "O", "Sn", "Sn", "O", "O", "Sn", "Sn", "O", "O", "Sn", "Sn", "O", "O", "Sn", "Sn", "O", "O", "Sn", "Sn", "O", "O", "S", "S", "S", "S", "S", "S", "S", "S", "S", "S", "S", "S", "S", "S", "S", "S", "Ta", "Ta", "Ta", "Ta", "Ta", "Ta", "Ta", "Ta", "Ta", "Ta", "Ta", "Ta", "Ta", "Ta", "Ta", "Ta", "S", "S", "S", "S", "S", "S", "S", "S", "S", "S", "S", "S", "S", "S", "S", "S", "S", "S", "S", "S", "S", "S", "S", "S", "S", "S", "S", "S", "S", "S", "S", "S", "Ta", "Ta", "Ta", "Ta", "Ta", "Ta", "Ta", "Ta", "Ta", "Ta", "Ta", "Ta", "Ta", "Ta", "Ta", "Ta", "S", "S", "S", "S", "S", "S", "S", "S", "S", "S", "S", "S", "S", "S", "S", "S"], "positions_A": [[-8.215, 16.734, 22.019], [-6.299, 18.579, 19.686], [-8.2, 18.597, 20.824], [-6.329, 16.708, 20.87], [-8.21, 20.476, 21.993], [-6.287, 22.344, 19.677], [-8.198, 22.343, 20.8], [-6.318, 20.466, 20.851], [-8.213, 24.218, 21.979], [-6.303, 26.111, 19.659], [-8.213, 26.09, 20.794], [-6.319, 24.232, 20.837], [-4.474, 12.923, 22.05], [-2.644, 14.805, 19.673], [-4.477, 14.81, 20.905], [-2.614, 12.925, 20.846], [-4.464, 16.691, 22.059], [-2.634, 18.582, 19.684], [-4.464, 18.577, 20.92], [-2.613, 16.685, 20.836], [-4.467, 20.462, 22.068], [-2.608, 22.333, 19.7], [-4.459, 22.345, 20.915], [-2.605, 20.451, 20.88], [-4.465, 24.238, 22.049], [-2.575, 26.088, 19.694], [-4.451, 26.112, 20.871], [-2.592, 24.212, 20.878], [-0.713, 9.191, 21.977], [1.183, 11.087, 19.641], [-0.722, 11.068, 20.797], [1.178, 9.215, 20.832], [-0.718, 12.939, 21.982], [1.168, 14.822, 19.632], [-0.733, 14.81, 20.796], [1.171, 12.957, 20.828], [-0.725, 16.678, 21.987], [1.147, 18.559, 19.641], [-0.733, 18.559, 20.824], [1.162, 16.689, 20.827], [-0.717, 20.424, 22.021], [1.124, 22.315, 19.664], [-0.728, 22.314, 20.873], [1.152, 20.433, 20.826], [0.762, 9.888, 16.202], [0.513, 6.604, 16.205], [0.268, 3.328, 16.22], [0.034, 0.05, 16.24], [-2.013, 11.791, 16.198], [-2.258, 8.508, 16.196], [-2.502, 5.216, 16.199], [-2.746, 1.919, 16.202], [-4.838, 13.653, 16.272], [-5.064, 10.367, 16.252], [-5.29, 7.082, 16.228], [-5.525, 3.805, 16.208], [-7.701, 15.541, 16.261], [-7.922, 12.254, 16.277], [-8.143, 8.965, 16.289], [-8.366, 5.676, 16.287], [-1.17, 10.072, 14.642], [-1.411, 6.781, 14.645], [-1.65, 3.492, 14.652], [1.871, 11.464, 14.662], [-3.983, 11.943, 14.694], [-4.221, 8.66, 14.674], [-4.454, 5.375, 14.654], [-0.934, 13.355, 14.645], [-6.795, 13.813, 14.734], [-7.032, 10.529, 14.732], [-7.264, 7.248, 14.726], [-3.747, 15.227, 14.713], [1.645, 8.175, 14.674], [1.417, 4.889, 14.693], [-10.078, 9.119, 14.716], [-6.558, 17.097, 14.73], [0.783, 9.886, 13.11], [0.55, 6.598, 13.123], [0.317, 3.314, 13.14], [0.087, 0.035, 13.161], [-2.058, 11.788, 13.109], [-2.286, 8.5, 13.105], [-2.512, 5.208, 13.101], [-2.74, 1.914, 13.103], [-4.865, 13.668, 13.172], [-5.106, 10.386, 13.155], [-5.344, 7.099, 13.135], [-5.58, 3.81, 13.12], [-7.655, 15.529, 13.171], [-7.893, 12.247, 13.178], [-8.135, 8.965, 13.183], [-8.377, 5.686, 13.183], [-0.391, 8.292, 10.158], [-0.626, 5.006, 10.158], [-0.86, 1.721, 10.158], [2.66, 9.7, 10.158], [-3.207, 10.169, 10.158], [-3.442, 6.884, 10.158], [-3.677, 3.598, 10.158], [-0.156, 11.578, 10.158], [-6.023, 12.047, 10.158], [-6.258, 8.761, 10.158], [-6.493, 5.476, 10.158], [-2.973, 13.455, 10.158], [-8.84, 13.924, 10.158], [-9.074, 10.639, 10.158], [-9.309, 7.353, 10.158], [-5.789, 15.332, 10.158], [-1.252, 10.013, 8.617], [-1.486, 6.728, 8.617], [-1.721, 3.442, 8.617], [1.799, 11.421, 8.617], [-4.068, 11.89, 8.617], [-4.302, 8.605, 8.617], [-4.537, 5.319, 8.617], [-1.017, 13.298, 8.617], [-6.884, 13.768, 8.617], [-7.119, 10.482, 8.617], [-7.353, 7.197, 8.617], [-3.833, 15.176, 8.617], [1.564, 8.136, 8.617], [1.33, 4.85, 8.617], [-10.169, 9.074, 8.617], [-6.649, 17.053, 8.617], [-0.391, 8.292, 7.066], [-0.626, 5.006, 7.066], [-0.86, 1.721, 7.066], [2.66, 9.7, 7.066], [-3.207, 10.169, 7.066], [-3.442, 6.884, 7.066], [-3.677, 3.598, 7.066], [-0.156, 11.578, 7.066], [-6.023, 12.047, 7.066], [-6.258, 8.761, 7.066], [-6.493, 5.476, 7.066], [-2.973, 13.455, 7.066], [-8.84, 13.924, 7.066], [-9.074, 10.639, 7.066], [-9.309, 7.353, 7.066], [-5.789, 15.332, 7.066]]}}], "notes_on_the_results": {"notes": ["in the first cell, the contact's top layer has distorted, by up to 0.08 Å, as in a charge density wave that fits this cell or by the sheet's pull, while the slab's bottom was held flat, so the barriers and the step in the vacuum level include any change that this makes in the contact"]}, "run_times": ["starting structure from the learned potential PET-MAD, 2 runs (130 to 140 atoms): 74 to 75 s each on 16 vCPUs (AMD EPYC).", "r²SCAN+rVV10 relaxation in our DFT code, 2 runs (130 to 140 atoms): 554 to 1,732 s each on 60 vCPUs (AMD EPYC).", "r²SCAN+rVV10 single point in our DFT code, 2 runs (130 to 140 atoms): 169 to 257 s each on 60 vCPUs (AMD EPYC, Intel Xeon).", "r²SCAN+rVV10 single points on the whole and its two parts in our DFT code, 2 runs (130 to 140 atoms): 139 to 261 s each on 60 vCPUs (AMD EPYC)."]}